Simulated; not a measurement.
{"material": "amorphous Ge₁₄P₉Te₅₀S₂₇", "family": "selector and phase-change alloys", "design": {"base": "Te", "second": "Ge", "second_percent": 14, "third": "S", "third_percent": 27, "fourth": "P", "fourth_percent": 9}, "nominal_atomic_percent": {"Ge": 14.0, "P": 9.0, "S": 27.0, "Te": 50.0}, "method": "One cell of this glass, which learned potentials quenched from the melt and DFT then relaxed. One cell's values scatter about the glass's. The melts were cooled under a load, which was chosen to bring six trial glasses near their measured densities. So fast a quench leaves more disorder than a real glass has, and the composition may really crystallise or unmix. The cells were relaxed in r²SCAN+rVV10 at one k-point, without spin, first by VASP and then more tightly by our DFT code, which moved this cell's atoms by up to 1.44 Å. The density, the neighbours, the spectrum and HSE06's levels are our DFT code's, of the cells as it left them. The moduli, the formation energy and any dielectric constant are VASP's, of the cells as VASP had left them. A cell counts as relaxed if no force is over 0.15 eV/Å. A learned potential proposes how the ions follow a strain or a field, and directions in which it slides are pinned. That can leave one cell's modulus a fifth too high. The moduli are Voigt's averages, an upper bound. Neighbours are counted within 0.4 Å of the sum of their covalent radii but not across four-membered rings, and their means are over the atoms. The mean bond length averages each kind of bond's median. The formation energy is from the elements' crystals and molecules, whose runs had their own cutoff and k-meshes, with no correction. The electrons' responses are plain r²SCAN's. The spectrum is our DFT code's, of independent electrons on a 2×2×2 mesh, with the empty bands raised by HSE06's shift. Tauc's line is fitted where α is 100,000 to 400,000 per cm. The index is at 1550 nm, from that spectrum alone. The index leaves out the defects' absorption, below the Tauc gap or under 0.25 eV in r²SCAN. From that cut up to the foot of the range of Tauc's fit, or to 0.2 eV above the cut if that is higher, ε₂ is capped by a curve of Tauc's form, (1 − cut/E)², which is scaled to meet the spectrum there, so that ε₂ falls to zero with no step. That shape is a choice. The cut, and the share of ε₂ that the cap keeps, are the whole glass's. A nearly gapless cell's index can be a fifth from the others'. In plain r²SCAN this cell's gap is 0.80 eV at Γ, but 0.70 eV on the spectrum's mesh, so a gap at Γ overstates its band gap.", "check_against_measurements": {"summary": "Against measurements on chalcogenide films and glasses, this method's mean error, and its root-mean-square error in a change, were: density 3% low and 4% (32 cases, and 1 with no value); Young's modulus 14% low and 20% (32 cases); index 7% high and 11% (18 cases); dielectric constant κ 4% high and 24% (8 cases, and 2 with no value); Tauc gap 22% low and 29% (27 cases). Over amorphous materials of all sorts, they were 1% high and 2% for 50 bond lengths, and 1% high and 13% for 53 coordination numbers. Between like materials the Tauc gap did no better than predicting no change. There were too few cases to judge dielectric constant κ. No formation energy or thermal conductivity was compared. The check didn't have the cap on the spectrum, or our DFT code's relaxation, spectra and levels, so the errors with those are untested.", "properties": {"density": {"bar": "met", "least_change_taken_as_resolved": "10%"}, "Young's modulus": {"bar": "missed, with an error in a change of 20%, against a bar of 13% and 44% for predicting no change", "least_change_taken_as_resolved": "22%"}, "refractive index": {"bar": "missed, with an error in a change of 11%, against a bar of 3.5% and 22% for predicting no change", "least_change_taken_as_resolved": "13%"}, "mean bond length": {"bar": "missed, with an error in a change of 2.7% among films, against a bar of 2% and 22% for predicting no change", "least_change_taken_as_resolved": "4%"}, "mean coordination number": {"bar": "missed, with an error in a change of 13% (15% among films), against a bar of 10% and 69% for predicting no change", "least_change_taken_as_resolved": "17%"}}, "failed": {"Tauc gap, between like materials": "an error in a change of 29%, against a bar of 9% and 24% for predicting no change"}}, "atoms_in_the_cell": {"Ge": 14, "P": 8, "S": 27, "Te": 49}, "density_g_per_cm3": 4.496, "youngs_modulus_gpa": null, "mean_coordination": 2.51, "mean_bond_length_angstrom": 2.5, "formation_energy_ev_per_atom": -0.036, "static_dielectric_constant": 20.159, "refractive_index": 3.441, "tauc_gap_ev": null, "bulk_modulus_gpa": null, "shear_modulus_gpa": null, "electronic_dielectric_constant": 11.921, "hse06_gap_between_levels_at_gamma_ev": 1.131, "failures": [], "structure_from_the_learned_potential": {"cubic_cell_side_angstrom": 14.364, "positions_angstrom": {"Ge": [[3.888, 1.768, 12.406], [4.432, 12.514, 8.992], [9.707, 11.717, 7.273], [12.016, 3.128, 12.404], [10.177, 3.08, 1.269], [5.024, 1.347, 9.288], [13.4, 1.496, 7.102], [10.068, 4.357, 11.386], [14.355, 4.676, 5.981], [8.332, 1.473, 3.964], [8.033, 2.745, 10.098], [14.222, 11.338, 9.369], [6.458, 0.038, 10.727], [1.569, 2.83, 5.651]], "P": [[3.364, 14.118, 0.626], [4.629, 9.504, 10.428], [2.675, 10.382, 11.095], [7.724, 0.059, 7.036], [0.063, 14.236, 9.668], [11.108, 0.165, 14.085], [3.901, 9.054, 8.37], [7.163, 13.05, 5.326]], "S": [[8.688, 13.626, 3.906], [7.966, 3.835, 12.049], [1.261, 9.607, 9.741], [9.78, 14.0, 7.176], [12.549, 10.366, 8.316], [10.45, 12.731, 13.331], [9.877, 3.637, 9.263], [6.215, 3.173, 8.82], [1.226, 1.656, 7.497], [2.249, 0.504, 13.363], [0.813, 12.913, 8.131], [8.55, 0.62, 10.49], [7.694, 11.28, 6.267], [7.64, 1.913, 6.072], [3.034, 12.432, 10.805], [3.14, 1.895, 10.32], [2.125, 10.245, 12.984], [12.522, 0.479, 8.879], [5.796, 0.665, 12.763], [6.466, 12.343, 9.895], [12.397, 0.101, 1.167], [9.356, 1.276, 0.153], [3.944, 10.992, 7.47], [11.794, 0.91, 12.224], [12.64, 3.594, 6.99], [4.294, 14.334, 7.688], [13.748, 12.711, 11.04]], "Te": [[0.214, 9.826, 4.575], [2.018, 12.615, 4.171], [14.213, 3.294, 11.069], [2.524, 5.693, 8.85], [2.056, 4.663, 0.053], [4.669, 6.283, 2.872], [0.514, 6.893, 7.284], [11.368, 10.961, 5.31], [9.808, 5.443, 6.198], [1.38, 12.852, 1.519], [12.62, 7.786, 4.974], [8.308, 8.262, 13.754], [5.787, 12.337, 2.593], [10.612, 10.737, 9.852], [12.342, 6.709, 9.505], [2.937, 3.883, 2.646], [10.576, 2.712, 3.766], [7.4, 5.488, 4.855], [9.934, 10.542, 3.012], [4.056, 10.614, 3.922], [8.716, 7.998, 3.929], [6.414, 2.172, 2.341], [10.478, 6.929, 11.621], [12.502, 9.642, 11.925], [8.347, 4.938, 0.931], [0.347, 1.853, 3.572], [12.063, 10.462, 0.172], [2.309, 7.449, 13.901], [4.561, 5.713, 6.864], [4.104, 2.943, 5.461], [13.254, 8.081, 0.989], [5.434, 7.775, 13.898], [1.329, 8.748, 2.143], [4.747, 7.144, 11.245], [3.001, 7.165, 4.927], [10.286, 6.637, 1.956], [13.118, 0.021, 4.989], [6.326, 8.786, 2.669], [7.919, 10.36, 12.042], [7.956, 7.345, 9.732], [7.784, 12.468, 13.829], [6.132, 8.144, 7.538], [13.56, 5.489, 3.696], [4.815, 11.903, 0.013], [9.804, 7.814, 7.679], [0.03, 6.017, 11.305], [12.438, 4.054, 0.413], [4.562, 4.1, 13.349], [4.625, 0.535, 3.685]]}}, "structure_relaxed_by_dft": {"cubic_cell_side_angstrom": 14.575, "positions_angstrom": {"Ge": [[3.7, 1.6, 12.663], [4.546, 12.661, 9.08], [10.217, 12.382, 6.862], [12.163, 2.769, 12.782], [10.401, 3.208, 1.324], [5.09, 1.281, 9.582], [13.799, 1.444, 7.047], [10.301, 4.261, 11.642], [0.114, 4.676, 6.213], [8.334, 1.615, 4.033], [8.131, 2.702, 10.388], [14.433, 11.267, 9.19], [6.437, 14.535, 11.083], [1.754, 2.929, 5.74]], "P": [[2.878, 14.12, 0.596], [4.664, 9.636, 10.672], [2.662, 10.585, 11.093], [7.944, 0.276, 7.172], [0.195, 14.152, 9.462], [11.134, 0.016, 0.053], [4.181, 9.177, 8.538], [7.223, 13.437, 5.594]], "S": [[8.525, 13.948, 3.959], [8.108, 3.884, 12.265], [1.316, 9.635, 9.748], [10.073, 0.049, 7.066], [12.74, 10.127, 8.289], [10.44, 13.295, 13.135], [10.028, 3.407, 9.52], [6.286, 3.096, 9.129], [1.437, 1.504, 7.42], [1.951, 0.39, 13.46], [0.804, 12.786, 7.888], [8.532, 0.556, 10.844], [8.106, 11.709, 6.413], [7.645, 2.083, 6.147], [2.94, 12.632, 10.7], [3.128, 1.768, 10.512], [2.008, 10.533, 12.959], [12.884, 0.272, 8.718], [5.665, 0.581, 13.095], [6.432, 12.465, 10.248], [11.487, 13.868, 1.817], [9.645, 1.519, 14.549], [4.212, 11.092, 7.57], [12.813, 0.675, 13.594], [12.999, 3.523, 7.185], [4.501, 14.531, 7.861], [13.945, 12.674, 10.822]], "Te": [[0.601, 9.689, 4.937], [2.061, 12.911, 4.126], [14.361, 2.957, 11.36], [2.978, 5.415, 8.89], [1.89, 4.815, 0.096], [4.307, 7.082, 3.187], [0.752, 6.693, 7.775], [11.783, 11.522, 4.897], [9.826, 5.406, 6.367], [0.833, 13.106, 1.637], [13.054, 7.855, 5.454], [8.168, 8.127, 13.744], [5.791, 12.845, 2.171], [10.807, 11.255, 9.169], [12.882, 6.565, 9.67], [3.033, 4.473, 2.879], [10.666, 2.728, 3.838], [7.483, 5.673, 4.963], [9.903, 10.885, 3.047], [4.254, 11.173, 3.841], [8.878, 8.297, 3.984], [6.526, 2.378, 2.324], [11.029, 7.062, 11.879], [12.561, 9.578, 11.947], [8.486, 4.994, 0.969], [0.539, 2.247, 3.513], [12.027, 10.524, 14.447], [1.999, 7.587, 13.947], [5.184, 5.891, 7.085], [4.26, 3.235, 5.306], [13.039, 8.391, 1.283], [5.403, 7.936, 14.078], [1.164, 8.705, 1.752], [4.567, 7.257, 11.48], [2.897, 8.109, 5.418], [10.35, 6.74, 2.044], [13.561, 0.223, 4.759], [6.548, 9.172, 2.726], [8.21, 10.392, 12.207], [8.699, 7.52, 10.223], [8.213, 12.553, 13.894], [6.452, 8.303, 7.911], [13.696, 5.61, 4.015], [4.216, 12.005, 0.002], [10.035, 7.775, 7.772], [14.555, 5.662, 11.676], [12.583, 4.237, 0.409], [4.333, 3.91, 13.701], [4.673, 0.707, 3.503]]}}, "structure_as_vasp_had_left_it": {"cubic_cell_side_angstrom": 14.588, "positions_angstrom": {"Ge": [[3.726, 1.637, 12.686], [4.557, 12.681, 9.12], [10.277, 12.39, 7.044], [12.159, 2.989, 12.662], [10.336, 2.98, 1.338], [5.117, 1.293, 9.611], [13.826, 1.428, 7.024], [10.313, 4.383, 11.613], [0.09, 4.692, 6.206], [8.326, 1.605, 4.125], [8.176, 2.715, 10.425], [14.449, 11.29, 9.282], [6.483, 14.567, 11.107], [1.757, 2.963, 5.746]], "P": [[3.087, 14.198, 0.628], [4.674, 9.639, 10.66], [2.694, 10.576, 11.137], [7.964, 0.273, 7.265], [0.243, 14.185, 9.459], [11.087, 0.051, 14.275], [4.155, 9.194, 8.54], [7.269, 13.417, 5.709]], "S": [[8.558, 13.952, 4.071], [8.164, 3.926, 12.291], [1.321, 9.645, 9.826], [10.08, 0.063, 7.179], [12.725, 10.164, 8.427], [10.305, 12.907, 13.388], [10.055, 3.474, 9.528], [6.312, 3.124, 9.191], [1.448, 1.523, 7.418], [2.044, 0.362, 13.545], [0.836, 12.774, 7.939], [8.59, 0.571, 10.915], [8.167, 11.708, 6.512], [7.634, 2.069, 6.238], [2.983, 12.625, 10.771], [3.141, 1.771, 10.537], [2.121, 10.526, 13.022], [12.936, 0.259, 8.712], [5.712, 0.665, 13.11], [6.485, 12.51, 10.228], [12.294, 14.378, 1.173], [9.417, 1.261, 0.128], [4.192, 11.116, 7.604], [11.927, 0.739, 12.479], [12.988, 3.498, 7.141], [4.498, 14.553, 7.896], [14.021, 12.758, 10.875]], "Te": [[0.412, 9.79, 4.863], [2.171, 12.836, 4.222], [14.383, 3.1, 11.342], [2.938, 5.484, 8.894], [1.914, 4.87, 0.092], [4.237, 7.11, 3.201], [0.697, 6.733, 7.746], [11.841, 11.629, 4.967], [9.833, 5.453, 6.385], [1.12, 13.039, 1.663], [12.968, 7.852, 5.414], [8.218, 8.149, 13.781], [5.915, 12.844, 2.373], [10.829, 11.291, 9.415], [12.803, 6.596, 9.642], [3.083, 4.522, 2.899], [10.669, 2.66, 3.875], [7.493, 5.719, 4.978], [10.007, 10.899, 3.082], [4.332, 11.049, 3.93], [8.921, 8.298, 3.977], [6.529, 2.368, 2.401], [10.924, 7.036, 11.812], [12.472, 9.771, 11.959], [8.525, 4.855, 0.951], [0.587, 2.232, 3.507], [11.887, 10.424, 14.563], [2.071, 7.648, 13.9], [5.131, 5.892, 7.091], [4.27, 3.278, 5.347], [12.986, 8.097, 1.022], [5.445, 7.876, 14.11], [1.038, 8.654, 1.66], [4.614, 7.256, 11.485], [2.763, 8.306, 5.344], [10.352, 6.639, 2.063], [13.635, 0.183, 4.73], [6.62, 9.145, 2.664], [8.031, 10.376, 12.201], [8.566, 7.539, 10.159], [7.834, 12.506, 13.923], [6.422, 8.326, 7.879], [13.717, 5.622, 3.992], [4.53, 12.054, 0.07], [10.01, 7.839, 7.78], [14.522, 5.823, 11.668], [12.653, 3.787, 0.512], [4.349, 3.938, 13.733], [4.704, 0.648, 3.6]]}}, "notes_on_the_results": {"why_null": "Values of tauc_gap_ev that aren't known to be sound are left out. Values of youngs_modulus_gpa, bulk_modulus_gpa and shear_modulus_gpa that aren't known to be sound are left out."}, "run_times": ["melt and quench on a learned NEP in LAMMPS, and an anneal on PET-MAD-S 1.6, 6 runs (98 to 102 atoms): 640 to 692 s each on 4 vCPUs (Intel Xeon).", "r²SCAN+rVV10 relaxation in our DFT code, 6 runs (98 to 102 atoms): 96 to 191 s each on 8 vCPUs (AMD EPYC, Intel Xeon).", "r²SCAN optical spectrum and HSE06 levels in our DFT code, 6 runs (98 to 102 atoms): 91 to 181 s each on 16 vCPUs (AMD EPYC, Intel Xeon)."]}